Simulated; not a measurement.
{"formula": "Zr3MnCo7Ir", "space_group": "R3m", "property": "magnetocrystalline anisotropy and orbital moments", "method": {"name": "r²SCAN with spin–orbit coupling, in the projected form, by second variation, summed by tetrahedra, without the spins' canting", "program": "dft", "known_error": "On 20 ferromagnetic metals in our tests, given their measured structures and orders, it had the measured easy direction for 16 and the anisotropy constant within a factor of two for 10, but another order can reverse its sign. r²SCAN has no unique form for spins that can tilt. On 60 random magnets with small cells, in the DFT code but with smearing, older PAW data and coarser k-meshes, the spin–orbit part in its multicollinear form, which we trust less, differed from the projected form's by a median of 21%, and had the other sign for 6."}, "notes": ["With so heavy an element, second variation can be a third off a self-consistent result.", "The anisotropy is for 0 K, and includes the dipolar energy. We haven't tested the orbital moments against measurements.", "An element's sites are numbered as they come in the structure.", "The remaining notes are on the crystal's structure and ground state.", "r²SCAN puts the magnetic metals Cr, Fe and Co too low in energy beside many of their compounds, so one that has been made can seem unstable, most of all where that element is among its competing phases.", "r²SCAN can give a metal moments that are too large, or that the real one lacks, and can choose the wrong order."], "caution": "Some of these results are doubtful; see the notes after them.", "structure": {"cell": {"a": 4.865, "c": 24.43}, "sites": [["Zr", "3a", 0, 0, 0], ["Zr", "3a", 0, 0, 0.1276], ["Zr", "3a", 0, 0, 0.5098], ["Mn", "3a", 0, 0, 0.6297], ["Co", "3a", 0, 0, 0.8171], ["Co", "9b", 0.1652, 0.8348, 0.8987], ["Co", "9b", 0.1682, 0.8318, 0.4025], ["Ir", "3a", 0, 0, 0.3171]], "relaxed_in": "r²SCAN", "starting_structure": "a calculated one, made by putting other elements into a structure from the Materials Project or the Crystallography Open Database and relaxing it with the learned potential PET-OMat"}, "values": {"anisotropy_constant_MJ_per_m3": -0.036, "anisotropy_energy_meV_per_magnetic_atom": -0.0046, "easy_plane_at_right_angles_to": "c", "direction_is_clear_of_the_k_point_error": false, "spin_magnetisation_T": 0.88, "orbital_moments_μB": {"spins along c": {"Zr1": -0.021, "Zr2": -0.023, "Zr3": -0.024, "Mn": 0.029, "Co1": 0.088, "Co2": 0.079, "Co3": 0.076, "Ir": 0.082}, "spins along a": {"Zr1": -0.002, "Zr2": -0.023, "Zr3": -0.021, "Mn": 0.023, "Co1": 0.056, "Co2": 0.085, "Co3": 0.086, "Ir": 0.048}}}, "ground_state": {"method": "r²SCAN", "program": "dft", "energy_above_hull_meV_per_atom": 52, "magnetic_order": "ferromagnetic"}, "notes_on_the_results": {"notes": ["Spin–orbit coupling is added to the collinear state by second variation. In r²SCAN the spin moments within atomic spheres are Zr1 −0.20, Zr2 −0.36, Zr3 −0.38, Mn 3.98, Co1 1.42, Co2 1.56, Co3 1.50, Ir 0.39 μB. The magnetic atoms are taken to be those of Mn, Co1, Co2 and Co3.", "The spins come out lying in the plane at right angles to c. Along c they cost 0.0046 meV per magnetic atom more, so K = −0.036 MJ/m³, to within about 0.147 from the k-points and how they are summed. K is too near its error, so which direction is easier isn't settled.", "In meV per magnetic atom, the energy along a less that along c is made of +0.0400 from spin–orbit coupling in second variation with smearing, −0.0383 from removing the smearing and −0.0063 from the dipolar fields between the atoms (without a sample's shape). Half the change in each element's spin–orbit energy is Zr −0.0032, Mn +0.0168, Co +0.0081, Ir +0.0290. That splits what two elements cause together equally between them, and would add up to the first part if second order were exact. The shares leave out what removing the smearing adds, so they are at best a rough guide to which element causes the anisotropy.", "Orbital moments are means over a site's atoms, projected on orthogonalised (Löwdin) atomic orbitals, in second variation, and positive where parallel to the atom's spin.", "The anisotropy field 2|K|/M would be 0.102 T, but no field, magnetic hardness or energy product is given as a value, since K's sign isn't settled.", "The dipolar part is summed over the spin density of the run without spin–orbit coupling. It leaves out each atom's field on itself, taking an atom to be all the points that lie nearest to it. With touching spheres as the atoms, it would be −0.0064 meV per magnetic atom, in place of −0.0063.", "In its projected form, r²SCAN sees the spin density only along the direction that is being tested, so a tilt of the spins away from that direction has no exchange field. Symmetry lets the spins cant when they lie along some of these directions. The projected form leaves out the energy of that canting, which can exceed the whole anisotropy, and reverse its sign.", "The finest k-mesh has 6,912 points. The directions' energies are summed on it by tetrahedra, which have no smearing but converge more slowly with the k-mesh. The density, the spin and orbital moments and the elements' shares have a Gaussian smearing of 0.1 eV. The PAW data and the cutoff, of 627 eV, are the defaults of the DFT code."]}, "run_times": {"this_property": ["r²SCAN single point (12 atoms, 256 k-points, spin-polarised): 35 s on 8 vCPUs (Intel Xeon).", "NumPy and SciPy, dipolar sum over the spin density: 5 s on 8 vCPUs (Intel Xeon).", "r²SCAN single point with force-theorem magnetic anisotropy, continued from the converged state, 2 runs (12 atoms, 256 k-points, spin-polarised): 4.6 min (2,048-point k-mesh for the non-self-consistent bands) and 12 min (6,912-point k-mesh for the non-self-consistent bands) on 8 vCPUs (Intel Xeon).", "Together these used 2.3 vCPU-hours."]}}